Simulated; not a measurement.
{"formula": "CuSiO3·H2O", "space_group": "R-3", "property": "relaxed structure and ground state", "method": {"name": "MS2", "program": "VASP 6.6.1", "in_general": "The crystal is relaxed with density functional theory in VASP, a plane-wave PAW code, using MS2, a meta-GGA functional, with spin. DFT starts from a learned potential's guess (PET-MAD or PET-OMat) where that lies near the starting structure, and from the starting structure too where the guess goes far. A few collinear magnetic orders are tried wherever a moment survives, and the relaxation keeps the starting symmetry unless such an order lowers it. All this is at 0 K, for perfectly ordered crystals, without zero-point energy, spin–orbit coupling, a Hubbard U or long-range dispersion forces. VASP gives the energies, forces and stresses, and our own optimiser moves the atoms and the cell, with the stress corrected for the finite cutoff. In our tests, runs on one structure settled in states up to 0.17 eV per atom apart, and volumes were up to 8% too small."}, "structure": {"cell": {"a": 14.61, "c": 7.769}, "sites": [["Cu", "18f", 0.0042, 0.4059, 0.4367], ["H", "18f", 0.0281, 0.1525, 0.9493], ["H", "18f", 0.0621, 0.8868, 0.1923], ["Si", "18f", 0.0424, 0.8248, 0.5411], ["O", "18f", 0.0209, 0.7203, 0.4346], ["O", "18f", 0.0435, 0.861, 0.0747], ["O", "18f", 0.0656, 0.5582, 0.3825], ["O", "18f", 0.0708, 0.1805, 0.4172]], "relaxed_in": "MS2", "starting_structure": "a measured one from the Crystallography Open Database", "before_relaxation": {"space_group": "R-3", "cell": {"a": 14.566, "c": 7.778}, "sites": [["Cu", "18f", 0.0039, 0.4065, 0.437], ["H", "18f", 0.04, 0.146, 0.941], ["H", "18f", 0.053, 0.891, 0.18], ["Si", "18f", 0.0418, 0.8244, 0.5413], ["O", "18f", 0.0188, 0.7193, 0.4359], ["O", "18f", 0.0398, 0.8578, 0.0785], ["O", "18f", 0.0656, 0.5588, 0.3806], ["O", "18f", 0.0715, 0.1809, 0.4173]]}}, "values": {"volume_Å3_per_atom": 9.97, "density_g_per_cm3": 3.28, "formation_energy_eV_per_atom": -1.572, "band_gap_eV": 2.1, "least_direct_gap_eV": 2.12, "magnetic_order": "antiferromagnetic", "net_spin_moment_μB_per_formula_unit": 0.0, "largest_atomic_spin_moment_μB": 0.72}, "measured": ["Measured at an unlisted temperature: a = 14.566 Å and c = 7.778 Å (Ribbe et al., American Mineralogist 62, 807, 1977; COD 9000576). The relaxed volume is 0.5% larger. In the measured cell, the relaxed fractional coordinates put every atom but H within 0.06 Å of its measured place, and every H within 0.25 Å. A measured place of H is often rough, above all where it was found with X-rays, which hardly see H and put it too near the atom that it is bonded to."], "notes_on_the_results": {"notes": ["Relaxed CuSiO₃·H₂O: space group R-3, 48 atoms in the primitive cell, 9.97 Å³ per atom, 3.28 g/cm³", "Neighbours: Cu has 5 O (4 at 1.95 to 1.98 and 1 at 2.50 Å) [1 more O at 2.70 Å]. H1 has 1 O at 0.98 Å, and faces 1 O at 1.75 Å (O–H···O 157°). H2 has 1 O at 0.97 Å, and faces 1 O at 1.87 Å (O–H···O 173°). Si has 4 O (1 at 1.61, 1 at 1.62 and 2 at 1.65 Å) [SiO₄ tetrahedron, angles 106 to 113°]. O1 and O3 have 1 Si at 1.61 to 1.62 Å and 2 Cu at 1.95 to 1.98 Å. O2 has 2 H at 0.97 and 0.98 Å (109° apart) and 1 Cu at 2.50 Å. O4 has 2 Si at 1.65 Å (130° apart). The shortest Cu–Cu distance is 2.98 Å, Si–Si 2.99 Å and Cu–Si 3.09 Å.", "DFT ends in this structure both from the starting structure and from a learned potential's guess.", "Formation energy: −1.572 eV per atom, from fcc Cu (space group Fm-3m), H₂ molecules, Si (space group Fd-3m) and O₂ molecules.", "Magnetism: antiferromagnetic, with no net moment. Spins are opposed in all of the Cu–Cu pairs at 2.98 Å and in 2/3 at 3.15 Å. The spins form alternating (110) layers, 1.4 to 2.8 Å apart. The moments within atomic spheres, whose radii are about 0.4 of each atom's shortest bond and so grow with it, are Cu ±0.72; O1 ±0.10 and 0.00 μB. A doubled cell would be over our limit of 80 atoms, so spins that are one cell apart were parallel in every start.", "This is the lowest state found from five collinear starts. On the structure relaxed from parallel spins, rougher runs with fewer k-points give the states these energies in meV per Cu, by the share of Cu–Cu pairs that are opposed: this order (all at 2.97 Å and 2/3 at 3.15 Å), −7.7; none at 2.97 Å and 2/3 at 3.15 Å, −5.8; all at 2.97 Å and none at 3.15 Å, −2.6; parallel, 0. With each relaxed and with the full k-points, this state lies 7.9 meV per Cu below parallel spins. The list leaves out the state without moments, which lies at +513.", "Band gap (MS2): 2.10 eV, indirect, from a point near k = (0.27, 0.62, 0.44) to the zone-boundary point k = (0.5, 0.5, 0). The least direct gap is 2.12 eV, at the zone-boundary point k = (0.5, 0, 0.5). Here k is in the reciprocal axes of the conventional cell."]}, "run_times": {"this_calculation": ["The learned potential PET-MAD, first guess at the structure, which DFT may not use (48 atoms): 19 s on 4 vCPUs (Intel Xeon).", "VASP, MS2 single point, 7 runs (48 atoms, 3×3×3 k-mesh, light settings): from 3.9 min to 15 min (spin-polarised) on 16 vCPUs (AMD EPYC), summing to 68 min.", "The learned potential PET-OMat, finite-difference Hessian to precondition DFT's relaxation, 6 runs (48 atoms): 15 to 34 s each on 4 vCPUs (AMD EPYC), summing to 2.5 min.", "VASP, MS2 relaxation, 5 runs (48 atoms, spin-polarised): from 46 min (54 k-points, 3 steps) to 1.7 h (3×3×3 k-mesh, 7 steps) on 32 vCPUs (AMD EPYC), summing to 6.2 h.", "VASP, MS2 relaxation (48 atoms, 2×2×2 k-mesh, spin-polarised, 11 steps): 76 min on 16 vCPUs (AMD EPYC).", "VASP, MS2 single point with band energies (48 atoms, 48 k-points, bands at 216 k-points, spin-polarised): 2.7 h on 32 vCPUs (AMD EPYC).", "Together these used 325 vCPU-hours."]}}